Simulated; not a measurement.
{"formula": "BaPdPtBi2", "space_group": "P2_1/m", "property": "optical response and colour of a metal", "method": {"name": "r²SCAN+rVV10", "program": "dft", "known_error": "In our tests on 21 metals, its reflectance near 633 nm missed the measured one by 4 percentage points in the median, but by 19 to 28 in copper, TiN and AuAl₂, and in an earlier test by 38 in VN."}, "notes": ["The spectrum is that of independent particles, without local fields or spin–orbit coupling. The free electrons' damping isn't calculated, but taken as 0.1 eV. The transitions between bands are smeared by 0.1 eV, and their lifetimes, which would smooth peaks and dips, are left out.", "A reflectance is a flat surface's at normal incidence, and the colour is that of its mirror reflection in daylight. They and ε are means over polarisations. The film is free-standing and has that mean ε, and the sunlight is AM1.5G. The sphere is far smaller than the wavelength, and a value for a range is a mean over photon energy. The dip is the lowest clear local minimum from 390 to 750 nm, and its place is only rough.", "The lowest plasmon is taken as the first energy at which ε₁ rises through zero with an ε₂ under 2, or under 5 if that zero is sharp. The strongest peak of energy loss can lie far higher. Over 8 eV ε₁ often grazes zero, so the plasmon can be many eV wide, and another zero could have counted. Its energy hasn't been tested against measurement."], "values": {"unscreened_plasma_energy_of_free_electrons_eV": 3.83, "least_unscreened_plasma_energy_over_polarisations_eV": 2.53, "polarisation_of_plasmon_and_onset": "in the direction in which the crystal conducts best", "lowest_plasmon_eV": 10.84, "interband_onset_eV": null, "reflectance_percent": {"450 nm": 37, "550 nm": 40, "633 nm": 50, "650 nm": 52}, "permittivity_at_633_nm": {"ε1": -2.9, "ε2": 10}, "dip_in_reflectance": {"wavelength_nm": 510, "reflectance_percent": 32}, "interband_ε2": {"0.5 eV": 61, "0.75 eV": 36, "1 eV": 25, "1.25 eV": 22, "1.5 eV": 16, "2 eV": 9.6, "3 eV": 11, "5 eV": 7.8}, "plasmonic_quality_−ε1/ε2_at_633_nm": 0.29, "colour_CIELAB": {"L*": 70, "a*": 10, "b*": 5, "C*": 11}, "sunlight_absorbed_by_an_opaque_piece_percent": 45, "daylight_through_a_10_nm_film_percent": 46, "width_of_hyperbolic_range_eV": 0.0, "absorption_of_a_small_sphere_in_water_um2_per_um3": {"400 to 700 nm": 22, "700 to 1350 nm": 7.4}, "mean_interband_ε2_from_800_to_2500_nm": 30}, "structure": {"cell": {"a": 4.945, "b": 4.884, "c": 10.772, "beta": 91.39}, "sites": [["Ba", "2e", 0.2386, 0.25, 0.2424], ["Pd", "2e", 0.8066, 0.25, 0.0015], ["Pt", "2e", 0.2512, 0.25, 0.6235], ["Bi", "2e", 0.2878, 0.25, 0.8796], ["Bi", "2e", 0.7474, 0.25, 0.5008]], "relaxed_in": "r²SCAN+rVV10", "starting_structure": "a calculated one from the Open Quantum Materials Database"}, "ground_state": {"method": "r²SCAN+rVV10", "program": "dft", "energy_above_hull_meV_per_atom": 0, "magnetic_order": "none"}, "notes_on_the_results": {"notes": ["The free electrons' plasma energy is 3.83 eV (4.3 nearly perpendicular to the bc plane, 4.3 along b and 2.5 at 3° from c). The plasmon is given for light polarised in the direction in which the crystal conducts best. That polarisation's ε₁ first rises through zero at 2.39 eV, but with an ε₂ of 8.6 that is too damped to count as a plasmon. The lowest zero that is sharp, or has little loss, is the plasmon at 10.84 eV.", "Up to 8 eV, the mean ε₂ of the transitions between bands has a local peak of 11 at 3.0 eV. For light polarised in the direction in which the crystal conducts best, the ε₂ of the transitions between bands is already over 1 at 0.3 eV, the lowest energy that is looked at, so no onset is given. A clear window, in which it stays under 1 just above the plasmon, is looked for only where the plasmon lies under 5 eV.", "At 633 nm, depending on the polarisation, the reflectance runs from 48 to 52%, a contrast of 4 points.", "Between 0.5 and 5 eV, a small sphere of it in water absorbs with its most prominent peak at 2.26 eV, where its cross-section for each volume is 27 μm² per μm³ and ε is −0.19 + 5.4i for the polarisation that absorbs most. By 5 eV that cross-section has risen further, to 56. The sphere's plasmon needs ε₁ near −3.5 and a small ε₂.", "From 4.78 eV to 5.29 eV, ε₁ is negative for one polarisation and positive for another, and that is the widest of several such stretches. But to count as hyperbolic it has to be larger in size than ε₂ in both, and no such range is 0.05 eV wide. Within that stretch it comes nearest at 5.19 eV, where ε is −0.33 + 7.9i at 29° from c and 0.33 + 8.1i along b."]}, "run_times": {"this_property": ["r²SCAN+rVV10 single point with independent-particle optics (10 atoms, 252 k-points, 126-point k-mesh for the optics, 180 bands, k·p interpolation between the k-points): 47 s on 16 vCPUs (AMD EPYC)."]}}